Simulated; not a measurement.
{"formula": "WO2IBr", "space_group": "Cc", "property": "electric field gradients and quadrupole couplings", "method": {"name": "r²SCAN+rVV10", "program": "dft", "known_error": "In our tests on 74 crystals, 83 quadrupole couplings of various elements lay typically 10% from the measured ones, and within 25% four times in five, though small ones can be far off."}, "notes": ["The gradients are for atoms at rest. Vzz is the tensor's principal value of largest size. A coupling is the size of eQVzz/h, for the isotope's tabulated quadrupole moment Q (Stone, IAEA, INDC(NDS)-0833, 2021). A site's number counts its element's sites in the structure's order.", "Spin–orbit coupling is left out, which can move the gradients at and beside W and I. In our tests it moved some heavy elements' by next to nothing, and Bi's in Bi₂Se₃ by over half.", "We haven't compared a gradient at W with measurement, so the known error doesn't cover it.", "The remaining notes are on the crystal's structure and ground state.", "With spin–orbit coupling a gap in r²SCAN+rVV10 is usually too narrow, so it needn't be nearer the real one than the gap without."], "caution": "The crystal's structure or ground state is in some doubt; see the notes after the results.", "values": {"sites": {"W": {"Vzz_1e21_V_per_m2": 40.0, "asymmetry": 0.77}, "O1": {"Vzz_1e21_V_per_m2": -4.75, "asymmetry": 0.28, "isotope": "17O", "quadrupole_coupling_size_MHz": 2.94, "highest_NQR_line_MHz": 0.869}, "O2": {"Vzz_1e21_V_per_m2": -2.82, "asymmetry": 0.55, "isotope": "17O", "quadrupole_coupling_size_MHz": 1.75, "highest_NQR_line_MHz": 0.498}, "I": {"Vzz_1e21_V_per_m2": 27.7, "asymmetry": 0.8, "isotope": "127I", "quadrupole_coupling_size_MHz": 461, "highest_NQR_line_MHz": 126}, "Br": {"Vzz_1e21_V_per_m2": 28.1, "asymmetry": 0.01, "Vzz_axis": "towards a neighbouring W", "isotope": "79Br", "quadrupole_coupling_size_MHz": 210, "highest_NQR_line_MHz": 105}}}, "structure": {"cell": {"a": 16.485, "b": 3.882, "c": 7.473, "beta": 103.08}, "sites": [["W", "4a", 0, 0.0653, 0], ["O", "4a", 0.0003, 0, 0.2502], ["O", "4a", 0.0005, 0.4821, 0.5003], ["I", "4a", 0.1665, -0.0082, 0.5831], ["Br", "4a", 0.3465, 0.5024, 0.9234]], "relaxed_in": "r²SCAN+rVV10", "starting_structure": "a calculated one from the Open Quantum Materials Database"}, "ground_state": {"method": "r²SCAN+rVV10", "program": "dft", "energy_above_hull_meV_per_atom": 0, "magnetic_order": "none"}, "notes_on_the_results": {"notes": ["Among the atoms of Br, Vzz lies along 2 different directions.", "By Löwdin's projections, Br's p orbital along the axis of Vzz holds 1.59 electrons, and the two across it 1.84 each on average. These counts move charge from anions to cations, so they compare only between sites with like neighbours, and to about 0.03 electron. In our tests such counts followed large changes of a gradient, but not always those of about 10%.", "The remaining notes are on the crystal's structure and ground state.", "At its size, the gap in r²SCAN+rVV10 is typically 20 to 40% too narrow, by our tests, and can be under half the real one."]}, "run_times": {"this_property": ["r²SCAN+rVV10 single point with electric field gradients (10 atoms, 200 k-points): 21 s on 16 vCPUs (Intel Xeon).", "r²SCAN+rVV10 single point (10 atoms, 200 k-points): 26 s on 16 vCPUs (Intel Xeon).", "Together these used 13 vCPU-minutes."]}}